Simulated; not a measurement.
{"formula": "MgCdS2", "space_group": "R-3m", "property": "lattice thermal conductivity", "of": {"temperature_K": 600}, "method": {"name": "the phonons' Boltzmann equation with three-phonon, four-phonon and isotope scattering, and wave-like tunnelling between branches, on forces from r²SCAN", "program": "The DFT code, phono3py 4.13 and FourPhonon 1.3, with our own scripts for the force constants", "known_error": "In our tests near 300 K, some in PBEsol, crystals that were too anharmonic for this method or had imaginary modes came out at 0.3 to 4 times the measured value."}, "notes": ["Mg and Cd are ordered here on sites with like surroundings, over which a real sample may mix them at random. The conductivity is the ordered model's. Scattering by disorder is left out, so the disordered alloy's may be several times lower, above all where it mixes unlike masses.", "Wavevectors q are in the reciprocal axes of the conventional cell.", "The remaining notes are on the crystal's structure and ground state.", "The gap in r²SCAN is typically 20 to 30% too narrow, by our tests."], "caution": "Some of these results are doubtful; see the notes after them.", "values": {"conductivity_W_per_m_K": null}, "structure": {"cell": {"a": 3.774, "c": 18.505}, "sites": [["Mg", "3a", 0, 0, 0], ["Cd", "3b", 0, 0, 0.5], ["S", "6c", 0, 0, 0.2541]], "relaxed_in": "r²SCAN", "starting_structure": "a calculated one from the Alexandria database"}, "ground_state": {"method": "r²SCAN", "program": "dft", "energy_above_hull_meV_per_atom": 60, "magnetic_order": "none"}, "notes_on_the_results": {"notes": ["The conductivity isn't settled, since in displacements as large as thermal motion's at 600 K the cubic forces are 32.5% of the harmonic ones, and we trust force constants of the lattice at rest only up to 30%. The fitted force constants give no imaginary phonon.", "Its phonons' widths are on average 11.2% of their frequencies, where we trust this perturbation theory only up to 8%. The solution itself came to 1.50 W/(m K), as a mean over directions. That and the figures below may be far off, and count as no values. In our tests, crystals that were too anharmonic mostly came out at 0.4 to 0.9 times their measured conductivities, but CuI at 4 times. The force constants were fitted to the forces in 108 randomly displaced supercells, with Born charges found by perturbation theory with r²SCAN.", "By direction, the solution came to 1.57 W/(m K) in the plane of a and b, and 1.35 along c.", "The heat capacity is 2.14 MJ/(m³ K). In displacements as large as classical thermal motion's, the cubic forces are 32% of the harmonic ones. The strongest bonds set that figure, which says little of a loosely held atom. Over all the modes, most of which carry little heat, the phonons' widths are on average 11.2% of their frequencies. Four-phonon collisions make 19% of the scattering of those that carry the heat.", "Half of the heat is carried by phonons below 70 cm⁻¹, and nine tenths below 222, in a spectrum that reaches 367. Half is carried by free paths of over 2.2 nm, in modes that hold 2.4% of the heat capacity. Half is carried by phonons that are faster than 2.7 km/s, and half by those that live longer than 1.2 ps. These medians follow whichever modes still carry the heat, so more scattering can raise them.", "By frequency, in steps of 50 cm⁻¹ from zero, the shares of the heat are 37, 22, 8, 17, 11 and 3%, with 2% above 300. By branch, counted from the lowest at each wavevector, the first 6 carry 16, 20, 25, 5, 7 and 6%, and the other 6 together 22%.", "These are the 8 modes with the largest shares of the heat on this mesh of 3,249 wavevectors, each with its number of equivalent wavevectors, its frequency, speed and lifetime, and their joint share: branch 3 at q = (1/19, 0, 0), ×6, 31 cm⁻¹, 5.5 km/s, 10 ps, 4.8%; branch 3 at q = (0, 0, 1/3), ×2, 34 cm⁻¹, 5.6 km/s, 21 ps, 4.4%; branch 2 at q = (0, 1/19, 1/3), ×6, 26 cm⁻¹, 3.0 km/s, 24 ps, 3.4%; branch 1 at q = (1/19, 0, 1/3), ×6, 24 cm⁻¹, 2.8 km/s, 23 ps, 2.6%; branch 3 at q = (0, 1/19, 1/3), ×6, 44 cm⁻¹, 5.1 km/s, 5.6 ps, 2.2%; branch 2 at q = (1/19, 0, 1/3), ×6, 26 cm⁻¹, 3.0 km/s, 15 ps, 2.1%; branch 2 at q = (1/19, 0, 0), ×6, 17 cm⁻¹, 3.0 km/s, 12 ps, 1.8%; branch 2 at q = (1/19, 1/19, 1/3), ×12, 34 cm⁻¹, 2.7 km/s, 8.0 ps, 1.4%. The modes nearest Γ also stand for the longer waves that the mesh misses, so their shares, and those of the lowest frequencies, depend on the mesh. The four-phonon rates are sampled at random, so the lifetime and share of a mode that is scattered mostly that way can be far off.", "It would be 20% higher without four-phonon scattering, the same with one isotope of each element, and the same by relaxation times, which treat every collision as resisting the flow. Tunnelling between modes gives 28% of it, or 0.42 W/(m K), which is left out of the shares of the heat above. Our own correction for the longest sound waves, which phono3py's mesh samples poorly, gives 8% of the conductivity. In grains of 100 nm, whose walls scatter every phonon, it is 1.35 W/(m K), or 90% as much. That includes 0.42 W/(m K) of tunnelling, which was calculated again with the walls' scattering added to the modes' widths. Of the heat in those grains, tunnelling aside, half is carried below 89 cm⁻¹ and nine tenths below 228, and the lowest three branches carry 55%. With tunnelling, the conductivity within such a grain is 1.46 W/(m K) along a, 1.46 along b and 1.14 along c. Tunnelling isn't calculated again for the mean values without four-phonon scattering and with one isotope of each element, but is held at 0.42 W/(m K).", "By the fitted force constants, the lowest optical mode at Γ is 116 cm⁻¹, moving the atoms mostly perpendicular to c, with 44% of its kinetic energy on Cd, 38% on S and 18% on Mg; and the lowest mode of the waves that double the cell, at q = (0, 0, 3/2), is 64 cm⁻¹, moving the atoms mostly perpendicular to c, with 92% of its kinetic energy on Cd. A mode can be low because its atoms are heavy, so these shares needn't show which atom is held most loosely.", "At 600 K its phonons are strongly damped. Heat then also shifts their frequencies, which is left out, and can change the value by a third or more.", "A separate calculation of its harmonic spectrum, by frozen waves, found no imaginary mode at its own wavevectors.", "The remaining notes are on the crystal's structure and ground state.", "Another structure of this formula, one built by analogy in space group P-4m2, lies 42 meV per atom below the crystal."]}, "run_times": {"this_property": ["Drawing of randomly displaced supercells: 1 s on 4 vCPUs (AMD EPYC).", "r²SCAN single point, 14 runs: from 12 s (32 atoms, 24 k-points) to 21 s (32 atoms, 18 k-points) on 16 vCPUs (Intel Xeon), summing to 3.9 min.", "r²SCAN single point, 98 runs: from 12 s (16 atoms, 20 k-points) to 54 s (32 atoms, 12 k-points) on 4 vCPUs (Intel Xeon), summing to 42 min.", "r²SCAN DFPT permittivity and Born charges with their ground state (4 atoms, 196 k-points, further k-points of its own for the field's response): 30 s on 4 vCPUs (Intel Xeon).", "phono3py and FourPhonon, phonon Boltzmann transport with three-phonon scattering and randomly sampled four-phonon processes, after a fit of force constants to given forces (4 atoms, 3,249 three-phonon q-points): 2.4 min on 16 vCPUs (AMD EPYC).", "Together these used 4.5 vCPU-hours."]}}